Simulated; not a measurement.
{"formula": "NaCaYH6", "space_group": "P-6", "property": "relaxed structure and formation energy", "method": {"name": "r²SCAN", "program": "dft", "known_error": "On compounds other than oxides and halides in our tests, it missed measured formation enthalpies by 0.06 eV per atom and volumes by 1.6% on average. Its competing phases and elements may have used any of our builds. Put on one zero, their energies agreed within 0.13 meV per atom in nine of ten, but about one magnetic run in fifty ended in another state."}, "notes": ["The hull is built from a list of measured and predicted phases of these elements, in the same method. Most of those were relaxed by a learned potential and then loosely by DFT, which in a few left the potential's cell as it was.", "In our tests the cohesive energies of 22 transition metals missed by 0.4 eV per atom on average, and a compound carries its elements' errors in proportion.", "The formation energy leaves out zero-point energy, which matters with so much hydrogen.", "A label such as H1 counts that element's sites, in the structure's order.", "The formation energy is relative to bcc Na, fcc Ca, hcp Y (ferromagnetic in r²SCAN, unlike the real metal; the moments lower that metal by about 40 meV per Y atom) and H₂ molecules.", "Our list of phases has no other structure of this formula, so none was compared.", "The gap in r²SCAN is typically 20 to 30% too narrow, by our tests."], "values": {"formation_energy_eV_per_atom": -0.621, "energy_above_hull_meV_per_atom": 0, "cohesive_energy_eV_per_atom": 2.99, "band_gap_eV": 3.61, "gap_is_direct": false, "least_direct_gap_eV": 4.06, "density_g_per_cm3": 2.58, "volume_Å3_per_atom": 11.32, "magnetic_order": "none", "dimensions_of_bonding": 3, "is_polar": false, "nearest_neighbours_Å": {"Y–H": 2.23, "Na–H": 2.24, "Ca–H": 2.29}, "neighbours": {"Na": "9 H (3 at 2.24 and 6 at 2.64 Å)", "Ca": "9 H (3 at 2.29 and 6 at 2.39 Å) [CaH₉ tricapped trigonal prism]", "Y": "9 H (6 at 2.23 and 3 at 2.24 Å)", "H1": "2 Y at 2.23 Å, 1 Na at 2.24 Å and 1 Ca at 2.29 Å", "H2": "1 Y at 2.24 Å, 2 Ca at 2.39 Å and 2 Na at 2.64 Å"}, "shortest_distances_of_other_pairs_Å": {"Na–Ca": 3.36, "Na–Na": 3.48, "Ca–Ca": 3.48, "Y–Y": 3.48, "Na–Y": 3.78, "Ca–Y": 3.78}, "lowest_mixture_of_other_formulas": [{"formula": "YH3", "space_group": "P6_3cm", "share_of_atoms": 0.444, "formation_energy_eV_per_atom": -0.714, "structure_is_from": "the Materials Project"}, {"formula": "CaH2", "space_group": "Pnma", "share_of_atoms": 0.333, "formation_energy_eV_per_atom": -0.673, "structure_is_from": "the Materials Project"}, {"formula": "NaH", "space_group": "Fm-3m", "share_of_atoms": 0.222, "formation_energy_eV_per_atom": -0.288, "structure_is_from": "the Materials Project"}], "energy_above_that_mixture_meV_per_atom": -16}, "structure": {"cell": {"a": 5.812, "c": 3.482}, "sites": [["Na", "1a", 0, 0, 0], ["Ca", "1c", "1/3", "2/3", 0], ["Y", "1f", "2/3", "1/3", 0.5], ["H", "3j", 0.4246, 0.0983, 0], ["H", "3k", 0.0685, 0.6979, 0.5]], "relaxed_in": "r²SCAN", "before_relaxation": {"source": "a calculated one, made by putting other elements into a structure from the Materials Project or the Crystallography Open Database and relaxing it with the learned potential PET-OMat", "space_group": "P3", "cell": {"a": 5.81, "c": 3.514}, "sites": [["Na", "1a", 0, 0, 0], ["Ca", "1b", "1/3", "2/3", 0.1321], ["Y", "1c", "2/3", "1/3", 0.6257], ["H", "3d", 0.069, 0.6898, 0.6295], ["H", "3d", 0.421, 0.1014, 0.1266]]}}, "notes_on_the_results": {"notes": ["DFT reaches this structure both by itself and after a learned potential has taken the relaxation's first steps. No distortion of lower symmetry was looked for, except any that an order of spins or orbitals brings, so the crystal may be unstable against one.", "The crystal's relaxation began in space group P3 with 9 atoms in the primitive cell, and ended within 0.03 Å of the higher symmetry of space group P-6.", "Through its 9 H, Na shares faces with 2 Na and 3 Ca, edges with 6 Y, and corners with 6 Ca. Through its 9 H, Ca shares faces with 3 Na and 2 Ca, edges with 6 Y, and corners with 6 Na. Through its 9 H, Y shares faces with 2 Y, and edges with 6 Na and 6 Ca.", "The relaxed crystal is itself among the listed phases, one from our own calculations.", "No moments survive from a start with parallel spins.", "The band gap is indirect, from M to a point near k = (0.33, 0.33, 0.31). The least direct gap lies at M. Here k is in the reciprocal axes of the conventional cell."]}, "run_times": {"relaxation_and_ground_state": ["r²SCAN single point, 2 runs (9 atoms, 112 k-points, spin-polarised): 5 to 6 s each on 4 vCPUs (AMD EPYC).", "r²SCAN relaxation, 2 runs (9 atoms): 7 s (72 k-points, 6 steps) and 8 s (112 k-points, 7 steps) on 4 vCPUs (AMD EPYC).", "r²SCAN relaxation (9 atoms, 384 k-points, 2 steps): 5 s on 16 vCPUs (AMD EPYC).", "r²SCAN single point with band energies, 3 runs (9 atoms, 112 k-points): from 6 s (bands at 36 k-points) to 8 s (bands at 93 k-points) on 4 vCPUs (Intel Xeon), summing to 20 s.", "Together these used 4.4 vCPU-minutes."]}}